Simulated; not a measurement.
{"formula": "Mg3Au4Sn", "space_group": "Im-3m", "property": "optical response and colour of a metal", "method": {"name": "r²SCAN", "program": "dft", "known_error": "In our tests on 21 metals, its reflectance near 633 nm missed the measured one by 4 percentage points in the median, but by 19 to 28 in copper, TiN and AuAl₂, and in an earlier test by 38 in VN."}, "notes": ["The spectrum is that of independent particles, without local fields or spin–orbit coupling. The free electrons' damping isn't calculated, but taken as 0.1 eV. The transitions between bands are smeared by 0.1 eV, and their lifetimes, which would smooth peaks and dips, are left out.", "A reflectance is a flat surface's at normal incidence, and the colour is that of its mirror reflection in daylight. They and ε are means over polarisations. The film is free-standing and has that mean ε, and the sunlight is AM1.5G. The sphere is far smaller than the wavelength, and a value for a range is a mean over photon energy.", "r²SCAN puts the filled d bands of Au too high, so any transitions from them begin too low, in a true metal by some tenths of an eV.", "The lowest plasmon is taken as the first energy at which ε₁ rises through zero with an ε₂ under 2, or under 5 if that zero is sharp. The strongest peak of energy loss can lie far higher. Over 8 eV ε₁ often grazes zero, so the plasmon can be many eV wide, and another zero could have counted. Its energy hasn't been tested against measurement."], "values": {"unscreened_plasma_energy_of_free_electrons_eV": 7.89, "lowest_plasmon_eV": 10.3, "interband_onset_eV": null, "reflectance_percent": {"450 nm": 83, "550 nm": 80, "633 nm": 85, "650 nm": 86}, "permittivity_at_633_nm": {"ε1": -26, "ε2": 13}, "interband_ε2": {"0.5 eV": 72, "0.75 eV": 72, "1 eV": 57, "1.25 eV": 40, "1.5 eV": 24, "2 eV": 12, "3 eV": 4.4, "5 eV": 2.4}, "plasmonic_quality_−ε1/ε2_at_633_nm": 2.0, "colour_CIELAB": {"L*": 93, "a*": 2, "b*": -1, "C*": 2}, "sunlight_absorbed_by_an_opaque_piece_percent": 15, "daylight_through_a_10_nm_film_percent": 22, "absorption_of_a_small_sphere_in_water_um2_per_um3": {"400 to 700 nm": 8.6, "700 to 1350 nm": 1.5}, "mean_interband_ε2_from_800_to_2500_nm": 53}, "structure": {"cell": {"a": 6.661}, "sites": [["Mg", "6b", 0, 0.5, 0.5], ["Au", "8c", 0.25, 0.25, 0.25], ["Sn", "2a", 0, 0, 0]], "relaxed_in": "r²SCAN", "starting_structure": "a calculated one from the Alexandria database"}, "ground_state": {"method": "r²SCAN", "program": "dft", "energy_above_hull_meV_per_atom": 86, "magnetic_order": "none"}, "notes_on_the_results": {"notes": ["The mean ε₁ first rises through zero at 8.13 eV, but with an ε₂ of 2.3 that is too damped to count as a plasmon. With such a loss a zero counts only if its width is under a fifth of its energy, and this one's width is more than that energy. The lowest zero that is sharp, or has little loss, is the plasmon at 10.30 eV.", "Up to 8 eV, the mean ε₂ of the transitions between bands has a local peak of 3.5 at 5.6 eV. It is already over 1 at 0.3 eV, the lowest energy that is looked at, so no onset is given. A clear window, in which it stays under 1 just above the plasmon, is looked for only where the plasmon lies under 5 eV.", "Between 0.5 and 5 eV, a small sphere of it in water absorbs with its most prominent peak at 4.52 eV, where its cross-section for each volume is 199 μm² per μm³ and ε is −3.0 + 2.3i. The sphere's plasmon needs ε₁ near −3.5 and a small ε₂."]}, "run_times": {"this_property": ["r²SCAN single point with independent-particle optics (8 atoms, 8×8×8 k-mesh, 108 bands, k·p interpolation between the k-points): 41 s on 4 vCPUs (AMD EPYC)."]}}